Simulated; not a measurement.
{"formula": "KBOF2", "space_group": "P2_1/c", "property": "spin–orbit splittings at the band edges", "method": {"name": "r²SCAN with spin–orbit coupling", "program": "dft", "known_error": "In our tests on 11 semiconductors with no atom heavier than tellurium, r²SCAN's split-off energies were typically 5% under the measured ones (in Carrier and Wei, arXiv:cond-mat/0403409), while its gaps are usually too narrow, and its spin splittings have had only one test against measurement (Sakano et al., arXiv:1205.3005)."}, "notes": ["The bands, and so the gap, were made self-consistent with spin–orbit coupling, with no atom moved.", "The crystal has an inversion, which with time reversal keeps every level twofold, so no band's spins are split.", "The remaining notes are on the crystal's structure and ground state.", "The gap in r²SCAN is typically 20 to 30% too narrow, by our tests."], "values": {"r²SCAN_gap_without_the_coupling_eV": 6.92, "r²SCAN_gap_with_the_coupling_eV": 6.92, "valence_top_at": "Γ", "conduction_bottom_at": "Γ", "valence_spin_splitting_meV": 0, "valence_spin_splitting_coefficient_α_eV_Å": 0, "conduction_spin_splitting_meV": 0, "conduction_spin_splitting_coefficient_α_eV_Å": 0}, "structure": {"cell": {"a": 9.732, "b": 6.919, "c": 15.077, "beta": 128.7}, "sites": [["K", "4e", 0.1039, 0.0928, 0.431], ["K", "4e", 0.2852, 0.5664, 0.5823], ["K", "4e", 0.347, 0.7163, 0.8527], ["B", "4e", 0.0844, 0.1476, 0.1762], ["B", "4e", 0.2859, 0.1079, 0.6913], ["B", "4e", 0.346, 0.2332, 0.8654], ["O", "4e", 0.1414, 0.2386, 0.6256], ["O", "4e", 0.1999, 0.1392, 0.2967], ["O", "4e", 0.3576, 0.0828, 0.8062], ["F", "4e", 0.051, 0.549, 0.6313], ["F", "4e", 0.0896, 0.7152, 0.3665], ["F", "4e", 0.2292, 0.5818, 0.1357], ["F", "4e", 0.3431, 0.1514, 0.9531], ["F", "4e", 0.421, 0.1662, 0.6827], ["F", "4e", 0.4902, 0.6547, 0.0692]], "relaxed_in": "r²SCAN", "starting_structure": "a measured one from the Crystallography Open Database"}, "ground_state": {"method": "r²SCAN", "program": "dft", "energy_above_hull_meV_per_atom": 0, "magnetic_order": "none"}, "notes_on_the_results": {"notes": ["Without the coupling, neither edge is a threefold level that lies clear of the other bands, so no split-off energy is given."]}, "run_times": {"this_property": ["r²SCAN+SOC single point with band energies (60 atoms, 12 k-points, with a search for the band edges over many further k-points): 60 s on 16 vCPUs (AMD EPYC)."]}}